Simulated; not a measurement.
{"formula": "AgBiO2", "space_group": "P2_1/m", "property": "lattice thermal conductivity", "of": {"temperature_K": 300}, "method": {"name": "the phonons' Boltzmann equation with three-phonon, four-phonon and isotope scattering, and wave-like tunnelling between branches, on forces from r²SCAN+rVV10", "program": "The DFT code, phono3py 4.13 and FourPhonon 1.3, with our own scripts for the force constants", "known_error": "In our test of r²SCAN+rVV10 near 300 K on 14 crystals of layers or chains, and none of molecules, it was typically a factor of 1.4 from the measured value, and mostly too high."}, "notes": ["The crystal is taken as perfectly ordered, and any mixing of its elements on one kind of site, as in a solid solution, would usually lower the conductivity, and greatly if their masses differ widely.", "The conductivity is a mean over directions, for the perfect lattice as it is at 0 K, whether or not that survives to this temperature.", "The force constants were fitted to the forces in 178 randomly displaced supercells, with Born charges found by perturbation theory with r²SCAN.", "Across weak bonds the value is the least sure: in three layered crystals, other random supercells moved it by 11 to 24%, and the ratio of the best direction to the worst by up to 37%.", "The strongest bonds set the cubic forces' share, which says little of a loosely held atom.", "The carriers' medians are weighted by the heat that each mode carries, and that of the free path needn't be the product of the other two. These medians follow whichever modes still carry the heat, so more scattering can raise them.", "The carriers' speed along a direction is only its part that way, and the figures that name no direction are of the mean.", "Branches are counted from the lowest at each wavevector.", "The phonons' mesh has 1,377 wavevectors, and a listed mode's share of the heat is that of all its equivalent wavevectors together. The modes nearest Γ also stand for the longer waves that the mesh misses, so their shares, and those of the lowest frequencies, depend on the mesh.", "Tunnelling between branches is in the conductivity, and is left out of the shares of the heat and of the medians.", "Wavevectors q are in the reciprocal axes of the conventional cell.", "The vibrations are calculated without spin–orbit coupling, which can shift them with such heavy atoms.", "The remaining notes are on the crystal's structure and ground state.", "r²SCAN+rVV10 puts Cu's and Ag's filled d levels too high, so such a compound's gap is typically 0.8 to 1.5 eV too narrow, and can close.", "With spin–orbit coupling a gap in r²SCAN+rVV10 is usually too narrow, so it needn't be nearer the real one than the gap without."], "caution": "The crystal's structure or ground state is in some doubt; see the notes after the results.", "structure": {"cell": {"a": 5.816, "b": 3.49, "c": 6.735, "beta": 101.22}, "sites": [["Ag", "2e", 0.1952, 0.25, 0.092], ["Bi", "2e", 0.7326, 0.25, 0.3838], ["O", "2e", 0.0933, 0.25, 0.3735], ["O", "2e", 0.3113, 0.25, 0.8201]], "relaxed_in": "r²SCAN+rVV10", "starting_structure": "a calculated one from the Alexandria database"}, "values": {"conductivity_W_per_m_K": 3.6, "conductivity_by_axis_W_per_m_K": {"a": 1.2, "b": 5.7, "c": 3.8}, "principal_conductivities_W_per_m_K": [1.1, 3.8, 5.7], "isotopically_pure_conductivity_W_per_m_K": 3.6, "conductivity_in_100_nm_grains_W_per_m_K": 2.7, "conductivity_by_axis_within_one_100_nm_grain_W_per_m_K": {"a": 0.87, "b": 4.5, "c": 2.9}, "frequency_below_which_heat_is_carried_in_100_nm_grains_cm-1": {"50%": 48, "90%": 252}, "percent_of_heat_by_the_lowest_three_branches_in_100_nm_grains": 56, "lattice_thermal_diffusivity_mm2_per_s": 1.7, "isochoric_heat_capacity_MJ_per_m3_K": 2.13, "heat_carriers": {"median_free_path_nm": 20, "median_speed_km_per_s": 1.7, "median_lifetime_ps": 12, "percent_of_heat_capacity_that_carries_half_the_heat": 2.3}, "heat_carriers_along_the_best_direction": {"median_speed_km_per_s": 1.7, "median_lifetime_ps": 9.0, "percent_of_heat_capacity_that_carries_half_the_heat": 1.9}, "heat_carriers_along_the_worst_direction": {"median_speed_km_per_s": 0.94, "median_lifetime_ps": 18, "percent_of_heat_capacity_that_carries_half_the_heat": 0.4}, "frequency_below_which_heat_is_carried_cm-1": {"50%": 36, "90%": 213}, "percent_of_heat_by_frequency_cm-1": {"0 to 50": 62, "50 to 100": 21, "100 to 150": 5, "150 to 200": 2, "200 to 250": 3, "250 to 300": 3, "300 to 350": 1, "over 350": 4}, "percent_of_heat_by_branch": {"1": 18, "2": 30, "3": 18, "4": 3, "5": 5, "6": 4, "7 to 24": 22}, "modes_that_carry_the_most_heat": [{"branch": 3, "at": "q = (0, 1/17, 0)", "equivalent_wavevectors": 2, "frequency_cm-1": 21, "speed_km_per_s": 3.4, "lifetime_ps": 72, "percent_of_heat": 2.0}, {"branch": 2, "at": "q = (0, 1/17, 1/9)", "equivalent_wavevectors": 4, "frequency_cm-1": 17, "speed_km_per_s": 2.3, "lifetime_ps": 81, "percent_of_heat": 1.8}, {"branch": 3, "at": "q = (0, 0, 1/9)", "equivalent_wavevectors": 2, "frequency_cm-1": 18, "speed_km_per_s": 3.4, "lifetime_ps": 53, "percent_of_heat": 1.5}, {"branch": 3, "at": "q = (0, 1/17, 1/9)", "equivalent_wavevectors": 4, "frequency_cm-1": 24, "speed_km_per_s": 3.0, "lifetime_ps": 36, "percent_of_heat": 1.4}, {"branch": 3, "at": "q = (1/9, 1/17, 0)", "equivalent_wavevectors": 4, "frequency_cm-1": 22, "speed_km_per_s": 2.8, "lifetime_ps": 36, "percent_of_heat": 1.3}, {"branch": 2, "at": "q = (1/9, 1/17, −2/9)", "equivalent_wavevectors": 4, "frequency_cm-1": 25, "speed_km_per_s": 2.6, "lifetime_ps": 51, "percent_of_heat": 1.2}, {"branch": 2, "at": "q = (0, 1/17, 2/9)", "equivalent_wavevectors": 4, "frequency_cm-1": 24, "speed_km_per_s": 2.6, "lifetime_ps": 46, "percent_of_heat": 1.1}, {"branch": 2, "at": "q = (1/9, 1/17, −1/9)", "equivalent_wavevectors": 4, "frequency_cm-1": 18, "speed_km_per_s": 2.2, "lifetime_ps": 41, "percent_of_heat": 0.8}], "heat_capacity_weighted_anharmonic_linewidth_percent_of_frequency": 3.1, "cubic_forces_at_classical_thermal_displacements_percent_of_harmonic": 18, "four_phonon_percent_of_heat_carrying_phonons_scattering": 12, "tunnelling_percent_of_conductivity": 5}, "ground_state": {"method": "r²SCAN+rVV10", "program": "dft", "energy_above_hull_meV_per_atom": 48, "magnetic_order": "none"}, "notes_on_the_results": {"notes": ["The direction of the lowest principal value lies 1° from the normal to b and c.", "The conductivity would be 17% higher without four-phonon scattering, and 4% lower in the relaxation-time approximation.", "Our own correction for the longest sound waves, which phono3py's mesh samples poorly, gives 7% of the conductivity.", "The grains' walls are taken to scatter every phonon. The conductivity in grains includes 0.18 W/(m K) of tunnelling, which was calculated again with the walls' scattering added to the modes' widths. The values by axis within one grain include tunnelling.", "Tunnelling isn't calculated again for the mean values without four-phonon scattering and with one isotope of each element, but is held at 0.18 W/(m K).", "By the fitted force constants, the lowest optical mode at Γ is 54 cm⁻¹, moving the atoms mostly along b, with 95% of its kinetic energy on Bi; and the lowest mode of the waves that double the cell, at q = (1/2, 0, 0), is 17 cm⁻¹, moving the atoms mostly along b, with 47% of its kinetic energy on Ag and 45% on Bi. Under 40 cm⁻¹ the fit can be off by tens of cm⁻¹, and can hide a weak instability. A mode can be low because its atoms are heavy, so these shares needn't show which atom is held most loosely.", "A separate calculation of its harmonic spectrum, by frozen waves, found no imaginary mode at its own wavevectors.", "The remaining notes are on the crystal's structure and ground state.", "Another structure of this formula, one from the Materials Project in space group P2_1/m too but with its atoms arranged differently, lies 22 meV per atom below the crystal."]}, "run_times": {"this_property": ["Drawing of randomly displaced supercells: 1 s on 4 vCPUs (AMD EPYC).", "r²SCAN+rVV10 single point, 134 runs: from 9 s (40 atoms, 9 k-points) to 45 s (40 atoms, 15 k-points) on 16 vCPUs (Intel Xeon), summing to 39 min.", "r²SCAN+rVV10 single point, 48 runs: from 11 s to 42 s (both of those: 24 atoms, 18 k-points) on 4 vCPUs, summing to 27 min.", "r²SCAN DFPT permittivity and Born charges with their ground state (8 atoms, 100 k-points, further k-points of its own for the field's response): 17 s on 16 vCPUs (Intel Xeon).", "phono3py and FourPhonon, phonon Boltzmann transport with three-phonon scattering and randomly sampled four-phonon processes, after a fit of force constants to given forces (8 atoms, 1,377 three-phonon q-points): 8.2 min on 16 vCPUs (Intel Xeon).", "Together these used 14 vCPU-hours."]}}